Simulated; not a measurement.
{"formula": "Ba2ScMoO6", "space_group": "I4/mmm", "property": "electric field gradients and quadrupole couplings", "method": {"name": "r²SCAN+U (U = 2.7 eV on Mo)", "program": "dft", "known_error": "In our tests on 74 crystals, none a known magnet or with a U, 83 quadrupole couplings lay typically 10% from the measured ones, but small ones can be far off, and in four salts with nearly degenerate d orbitals Fe's Mössbauer splittings were mostly 1.6 to 3 times too large."}, "notes": ["The gradients are for atoms at rest. Vzz is the tensor's principal value of largest size. A coupling is the size of eQVzz/h, for the isotope's tabulated quadrupole moment Q (Stone, IAEA, INDC(NDS)-0833, 2021). A site's number counts its element's sites in the structure's order.", "The gradients are those of the magnetic state, whose order, uneven filling of the orbitals or slight distortion can give a site a gradient or an asymmetry that the structure's symmetry forbids. Where it makes a site's atoms differ, the largest is given. An NQR line leaves out the hyperfine field of that order, which would split it.", "The remaining notes are on the crystal's structure and ground state.", "The gap in r²SCAN+U may be too narrow, but a U on Mo or W can also open a gap in a crystal that is really a metal.", "r²SCAN+U can choose the wrong magnetic order, or give one to a crystal that really has none.", "A U can give moments to a compound with one d electron that really has none, as it does the metal SrVO₃, and VO₂, whose ions really pair."], "caution": "Some of these results are doubtful; see the notes after them.", "values": {"sites": {"Ba": {"Vzz_1e21_V_per_m2": -3.64, "asymmetry": 0.0, "isotope": "137Ba", "quadrupole_coupling_size_MHz": 20.8, "highest_NQR_line_MHz": 10.4}, "Sc": {"Vzz_1e21_V_per_m2": 2.03, "asymmetry": 0.0, "Vzz_axis": "along c (towards a neighbouring O)", "isotope": "45Sc", "quadrupole_coupling_size_MHz": 10.8, "highest_NQR_line_MHz": 2.31}, "Mo": {"Vzz_1e21_V_per_m2": 5.57, "asymmetry": 0.0, "isotope": "95Mo", "quadrupole_coupling_size_MHz": 2.96, "highest_NQR_line_MHz": 0.889}, "O1": {"Vzz_1e21_V_per_m2": 0.33, "asymmetry": 0.0, "isotope": "17O", "quadrupole_coupling_size_MHz": 0.203, "highest_NQR_line_MHz": 0.061}, "O2": {"Vzz_1e21_V_per_m2": -3.16, "asymmetry": 0.89, "isotope": "17O", "quadrupole_coupling_size_MHz": 1.96, "highest_NQR_line_MHz": 0.527}}}, "structure": {"cell": {"a": 5.835, "c": 8.094}, "sites": [["Ba", "4d", 0, 0.5, 0.25], ["Sc", "2a", 0, 0, 0], ["Mo", "2b", 0, 0, 0.5], ["O", "4e", 0, 0, 0.264], ["O", "8h", 0.2548, 0.2548, 0]], "relaxed_in": "r²SCAN+U (U = 2.7 eV on Mo)", "starting_structure": "a calculated one from the Alexandria database"}, "ground_state": {"method": "r²SCAN+U", "program": "dft", "energy_above_hull_meV_per_atom": 0, "magnetic_order": "antiferromagnetic"}, "notes_on_the_results": {"notes": ["Where the asymmetry is near 1, Vzz's sign and axis say little.", "The remaining notes are on the crystal's structure and ground state.", "The electrons with a U may settle in several states, and this is the lowest that a search found in this cell."]}, "run_times": {"this_property": ["r²SCAN+U single point with electric field gradients (20 atoms, 192 k-points, spin-polarised): 39 s on 16 vCPUs (AMD EPYC)."]}}